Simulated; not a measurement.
{"formula": "Mn2PdS4", "space_group": "C2/m", "property": "magnetocrystalline anisotropy and orbital moments", "method": {"name": "r²SCAN with spin–orbit coupling, in the projected form, by second variation, summed by tetrahedra", "program": "dft", "known_error": "On 20 ferromagnetic metals in our tests, given their measured structures and orders, it had the measured easy direction for 16 and the anisotropy constant within a factor of two for 10, but another order can reverse its sign. r²SCAN has no unique form for spins that can tilt. On 60 random magnets with small cells, in the DFT code but with smearing, older PAW data and coarser k-meshes, the spin–orbit part in its multicollinear form, which we trust less, differed from the projected form's by a median of 21%, and had the other sign for 6. In the projected form, second variation came within 10% of self-consistent runs for 56 of the 58 of those that had both."}, "notes": ["These values belong to the calculated collinear order, which may well not be the real one, and another order would have others.", "In the calculated order, spins are opposed in all of the Mn–Mn pairs at 3.22 Å and in none at 3.55 Å. The real crystal's pattern can be another.", "The anisotropy is for 0 K, and includes the dipolar energy.", "An element's sites are numbered as they come in the structure.", "The remaining notes are on the crystal's structure and ground state.", "Without a U, r²SCAN can turn an insulating sulfide or selenide with moments into a metal, as r²SCAN did GaV₄S₈ in our tests, though most such metals had no gap in HSE06 either.", "r²SCAN can give a metal moments that are too large, or that the real one lacks, and can choose the wrong order."], "caution": "Some of these results are doubtful; see the notes after them.", "values": {"anisotropy_constant_MJ_per_m3": 0.098, "anisotropy_energy_meV_per_magnetic_atom": 0.037, "easy_axis": "b", "hard_axis": "c", "direction_is_clear_of_the_k_point_error": true}, "structure": {"cell": {"a": 12.712, "b": 3.545, "c": 5.977, "beta": 116.84}, "sites": [["Mn", "4i", 0.2612, 0, 0.2872], ["Pd", "2a", 0, 0, 0], ["S", "4i", 0.12, 0, 0.4501], ["S", "4i", 0.3575, 0, 0.0136]], "relaxed_in": "r²SCAN", "starting_structure": "a calculated one from the Alexandria database"}, "ground_state": {"method": "r²SCAN", "program": "dft", "energy_above_hull_meV_per_atom": 67, "magnetic_order": "antiferromagnetic"}, "notes_on_the_results": {"notes": ["Spin–orbit coupling is added to the collinear state by second variation. In r²SCAN the spin moments within atomic spheres are Mn ±3.60, S2 ±0.14 μB.", "The easiest direction is b. Spins along [1 0 0.98] cost 0.0368 meV per magnetic atom more, and along c, the hardest, 0.1165. The barrier between the first two is K = 0.098 MJ/m³, to within about 0.008 from the k-points and how they are summed.", "In meV per magnetic atom, the energy along [1 0 0.98] less that along b is made of +0.0067 from spin–orbit coupling in second variation with smearing, −0.0037 from removing the smearing and +0.0339 from the dipolar fields between the atoms (without a sample's shape). Half the change in each element's spin–orbit energy is Mn +0.0201, Pd +0.0125, S −0.0289. That splits what two elements cause together equally between them, and would add up to the first part if second order were exact. The shares leave out what removing the smearing adds, so they are at best a rough guide to which element causes the anisotropy.", "Orbital moments projected on orthogonalised (Löwdin) atomic orbitals are all under 0.002 μB.", "The elements' parts nearly cancel, so second variation may be far off a self-consistent result.", "The dipolar part is summed over the spin density of the run without spin–orbit coupling. It leaves out each atom's field on itself, taking an atom to be all the points that lie nearest to it. With touching spheres as the atoms, it would be +0.0334 meV per magnetic atom, in place of +0.0339.", "In its projected form, r²SCAN sees the spin density only along the direction that is being tested, so a tilt of the spins away from that direction has no exchange field.", "The finest k-mesh has 1,800 points. The directions' energies are summed on it by tetrahedra, which have no smearing but converge more slowly with the k-mesh. The density, the spin and orbital moments and the elements' shares have a Gaussian smearing of 0.1 eV. The PAW data and the cutoff, of 528 eV, are the defaults of the DFT code.", "The remaining notes are on the crystal's structure and ground state.", "Another structure of this formula, one from Alexandria in space group Fd-3m, lies 19 meV per atom below the crystal."]}, "run_times": {"this_property": ["r²SCAN single point (14 atoms, 225 k-points, spin-polarised): 82 s on 8 vCPUs (Intel Xeon).", "NumPy and SciPy, dipolar sum over the spin density: 12 s on 8 vCPUs (Intel Xeon).", "r²SCAN single point with force-theorem magnetic anisotropy, continued from the converged state (14 atoms, 225 k-points, 1,800-point k-mesh for the non-self-consistent bands, spin-polarised): 15 min on 8 vCPUs (Intel Xeon).", "Together these used 2.2 vCPU-hours."]}}